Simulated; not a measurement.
{"formula": "Cs2TlAgBr6", "space_group": "Fm-3m", "property": "relaxed structure and ground state", "method": {"name": "HSEsol", "program": "dft", "in_general": "The crystal is relaxed with density functional theory in a plane-wave PAW code, using HSEsol, a hybrid of PBEsol with a quarter of exact exchange at short range, with spin. DFT starts from a learned potential's guess (PET-MAD or PET-OMat) where that lies near the starting structure, and from the starting structure too where the guess goes far. A few collinear magnetic orders are tried wherever a moment survives, and the relaxation keeps the starting symmetry unless such an order lowers it. All this is at 0 K, for perfectly ordered crystals, without zero-point energy, spin–orbit coupling, a Hubbard U or long-range dispersion forces. Here r²SCAN relaxes each crystal first and searches its magnetic orders. HSEsol then relaxes it again on a coarser k-mesh, and its energy is corrected to the usual mesh by the change that r²SCAN shows between the two. In HSE06, where we tested it, that leaves an error of about 2 meV per atom in an insulator, and up to 20 in a metal. Where both functionals give a crystal no moments and a gap of over 0.15 eV, and r²SCAN shows that the coarser mesh displaces its structure, that is corrected in the same way.", "caveats": ["HSEsol keeps HSE06's screening length, which HSE06's authors chose partly by its agreement with 13 solids' measured band gaps."]}, "notes": ["HSEsol began from r²SCAN's result, and ran on a coarser k-mesh. Its energy is corrected to the usual mesh by the change that r²SCAN shows between the two, which in a metal leaves it uncertain by 5 to 20 meV per atom."], "values": {"volume_Å3_per_atom": 33.4, "density_g_per_cm3": 5.26, "formation_energy_eV_per_atom": -1.149, "band_gap_eV": 0.0, "magnetic_order": "none"}, "structure": {"cell": {"a": 11.014}, "sites": [["Cs", "8c", 0.25, 0.25, 0.25], ["Tl", "4a", 0, 0, 0], ["Ag", "4b", 0.5, 0.5, 0.5], ["Br", "24e", 0.2485, 0, 0]], "relaxed_in": "HSEsol", "starting_structure": "a calculated one from the Materials Project", "before_relaxation": {"space_group": "Fm-3m", "cell": {"a": 11.148}, "sites": [["Cs", "8c", 0.25, 0.25, 0.25], ["Tl", "4a", 0, 0, 0], ["Ag", "4b", 0.5, 0.5, 0.5], ["Br", "24e", 0.2515, 0, 0]]}}, "notes_on_the_results": {"notes": ["Relaxed Cs₂TlAgBr₆: space group Fm-3m, 10 atoms in the primitive cell, 33.40 Å³ per atom, 5.26 g/cm³", "Neighbours: Cs has 12 Br at 3.89 Å [CsBr₁₂ cuboctahedron]. Tl has 6 Br at 2.74 Å [TlBr₆ octahedron]. Ag has 6 Br at 2.77 Å [AgBr₆ octahedron]. Br has 1 Tl at 2.74 Å, 1 Ag at 2.77 Å (Tl–Br–Ag 180°) and 4 Cs at 3.89 Å.", "Formation energy: −1.149 eV per atom, from bcc Cs (space group Im-3m), hcp Tl (space group P6_3/mmc), fcc Ag (space group Fm-3m) and solid Br₂ (space group Cmce).", "Magnetism: no moments. No lower state with moments came from a search in r²SCAN, or from a start with high spins in HSEsol.", "r²SCAN had relaxed the crystal to 34.70 Å³ per atom.", "Band gap (HSEsol): none, or under 0.05 eV. The band edges aren't followed once the gap has closed, so how far the bands overlap or have crossed is unknown."]}, "run_times": {"this_calculation": ["r²SCAN single point, 7 runs (10 atoms): from 4 s (4×4×4 k-mesh, light settings) to 7 s (7×7×7 k-mesh) on 4 vCPUs (AMD EPYC), summing to 36 s.", "r²SCAN relaxation (10 atoms, 5×5×5 k-mesh, 4 steps): 7 s on 4 vCPUs (AMD EPYC).", "HSEsol single point, 4 runs (10 atoms, 4×4×4 k-mesh): from 30 s to 89 s (spin-polarised) on 16 vCPUs, summing to 4.0 min.", "PBEsol+U single point (10 atoms, 2×2×2 k-mesh, spin-polarised): 5 s on 4 vCPUs (AMD EPYC).", "HSEsol relaxation (10 atoms, 4×4×4 k-mesh, 4 steps): 2.8 min on 16 vCPUs (Intel Xeon).", "Together these used 1.9 vCPU-hours."]}}